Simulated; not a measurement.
{"formula": "FeRhPt6", "space_group": "P4/mmm", "property": "magnetocrystalline anisotropy and orbital moments", "method": {"name": "r²SCAN with spin–orbit coupling, by second variation with a local stand-in for r²SCAN's exchange–correlation kernel in the spins' response", "program": "dft", "known_error": "On 20 ferromagnetic metals in our tests, given their measured structures and orders, it had the measured easy direction for 15 and the anisotropy constant within a factor of two for 10, but another order can reverse its sign."}, "notes": ["Orbital moments are means over a site's atoms, within atomic spheres, in second variation, and positive where parallel to the atom's spin.", "The finest k-mesh has 11,664 points, with 75 empty bands and a smearing of 0.1 eV.", "The anisotropy is for 0 K, and includes the dipolar energy. We haven't tested the orbital moments against measurements.", "An element's sites are numbered as they come in the structure.", "The remaining notes are on the crystal's structure and ground state.", "r²SCAN puts the magnetic metals Cr, Fe and Co too low in energy beside many of their compounds, so one that has been made can seem unstable, most of all where that element is among its competing phases.", "The magnetic orders were compared without spin–orbit coupling, which is strong on Rh, and can change which is lowest.", "r²SCAN can give a metal moments that are too large, or that the real one lacks, and can choose the wrong order."], "caution": "Some of these results are doubtful; see the notes after them.", "structure": {"cell": {"a": 5.529, "c": 3.884}, "sites": [["Fe", "1a", 0, 0, 0], ["Rh", "1c", 0.5, 0.5, 0], ["Pt", "2f", 0, 0.5, 0], ["Pt", "4k", 0.2473, 0.2473, 0.5]], "relaxed_in": "r²SCAN", "starting_structure": "a calculated one from the Alexandria database"}, "values": {"anisotropy_constant_MJ_per_m3": -0.0089, "anisotropy_energy_meV_per_magnetic_atom": -0.0066, "easy_plane_at_right_angles_to": "c", "direction_is_clear_of_the_k_point_error": false, "spin_magnetisation_T": 0.66, "orbital_moments_μB": {"spins along c": {"Fe": 0.048, "Rh": 0.017, "Pt1": 0.077, "Pt2": 0.065}, "spins along a": {"Fe": 0.075, "Rh": 0.038, "Pt1": 0.069, "Pt2": 0.07}}}, "ground_state": {"method": "r²SCAN", "program": "dft", "energy_above_hull_meV_per_atom": 32, "magnetic_order": "ferromagnetic"}, "notes_on_the_results": {"notes": ["Spin–orbit coupling is added to the collinear state by second variation. In r²SCAN the spin moments within atomic spheres are Fe 3.53, Rh 0.89, Pt1 0.40, Pt2 0.42 μB. The magnetic atoms are taken to be those of Fe.", "The spins come out lying in the plane at right angles to c. Along c they cost 0.007 meV per magnetic atom more, so K = −0.009 MJ/m³, to within about 0.242 from the k-points and their smearing. K is too near its error, so which direction is easier isn't settled.", "In meV per magnetic atom, the energy along a less that along c is made of −0.023 from spin–orbit coupling in second variation and +0.016 from the dipolar fields of every atom's moment (without a sample's shape). Half the change in each element's spin–orbit energy is Fe −0.549, Rh +0.302, Pt +0.570. That splits what two elements cause together equally between them, and would add up to the first part if second order were exact. Here the shares add up to +0.323, which is far from it, so they are at best a rough guide to which element causes the anisotropy.", "The anisotropy field 2|K|/M would be 0.0341 T, but no field, magnetic hardness or energy product is given as a value, since K's sign isn't settled.", "The elements' parts add up to far more than the first part, as second order isn't enough, so second variation may be far off a self-consistent result."]}, "run_times": {"this_property": ["r²SCAN single point with force-theorem magnetic anisotropy (8 atoms, 432 k-points, spin-polarised): 1.9 min on 4 vCPUs (AMD EPYC).", "r²SCAN single point with force-theorem magnetic anisotropy, 2 runs (8 atoms, 432 k-points, spin-polarised): 88 s (3,456-point k-mesh for the non-self-consistent bands) and 3.7 min (11,664-point k-mesh for the non-self-consistent bands) on 16 vCPUs (AMD EPYC).", "pymatgen, Ewald sums of magnetic dipoles: 1 s on 4 vCPUs (AMD EPYC).", "Together these used 90 vCPU-minutes."]}}